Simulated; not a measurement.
{"formula": "CsH2PO4", "space_group": "P2_1", "property": "refractive index and optical absorption", "method": {"name": "r²SCAN by independent particles, moved to HSE06's gap, without excitons, local fields, phonons or spin–orbit coupling", "program": "dft", "known_error": "In our tests on 54 crystals with direct gaps over 1.2 eV, it missed the refractive index measured below the gap by 3% on average, while Abbe numbers were about a quarter too high, and absorption near the edge was often only half the measured."}, "notes": ["The onsets share the error of HSE06's gap. In our tests on 19 crystals other than halides to which it gave over 6 eV, HSE06 missed the measured gap, mostly an edge of absorption, by 0.65 eV on average, and was usually too narrow.", "The remaining notes are on the crystal's structure and ground state.", "The gap in r²SCAN is typically 20 to 30% too narrow, by our tests."], "structure": {"cell": {"a": 4.917, "b": 6.312, "c": 7.988, "beta": 108.83}, "sites": [["Cs", "2a", 0.0235, 0, 0.2648], ["H", "2a", 0.1771, 0.4931, 0.3542], ["H", "2a", 0.5146, 0.2337, -0.0284], ["P", "2a", 0.4719, 0.9871, 0.7622], ["O", "2a", 0.1515, 0.9944, 0.6761], ["O", "2a", 0.3923, 0.4956, 0.392], ["O", "2a", 0.4135, 0.2964, 0.1211], ["O", "2a", 0.413, 0.6988, 0.1323]], "relaxed_in": "r²SCAN", "starting_structure": "a measured one, of the deuterated compound, from the Crystallography Open Database"}, "values": {"refractive_index_at_long_wavelengths": 1.53, "electronic_permittivity": 2.35, "refractive_index_at_589_nm": 1.54, "refractive_index_at_589_nm_by_polarisation": {"along b": 1.53, "perpendicular to the ab plane": 1.54, "along a": 1.55}, "birefringence_at_long_wavelengths": 0.024, "birefringence_at_589_nm": 0.024, "abbe_number": 81, "onset_of_direct_absorption_at_1_per_μm_eV": 8.24, "onset_above_band_gap_eV": 1.17, "onset_of_direct_absorption_at_10_per_μm_eV": 8.99, "direct_absorption_at_589_nm_per_μm": 0, "efficiency_of_an_ideal_solar_cell_0.5_μm_thick_by_direct_absorption_percent": 0.0}, "measured": ["Measured on CsH2PO4 (P21/m): refractive index 1.524 (at 589 nm, greatest principal value, optical microscopy).", "Measured on CsH2PO4 (P21/m): refractive index 1.508 (at 589 nm, least principal value, optical microscopy)."], "ground_state": {"method": "r²SCAN", "program": "dft", "energy_above_hull_meV_per_atom": 0, "magnetic_order": "none"}, "notes_on_the_results": {"notes": ["Every transition is moved up by 1.10 eV, which makes the least direct gap 7.16 eV, as in HSE06. The band gap in HSE06 is 7.07 eV, and without phonons nothing is absorbed between the two.", "The transition across r²SCAN's least direct gap, at Γ, is weak: its Kane energy 2|p|²/m is 0.04 eV, as a mean over polarisations. The first transition at that point whose mean Kane energy is 1 eV or more lies 1.43 eV higher.", "Direct absorption that is under 1 per μm, but can still matter in a thick piece, begins at the least direct gap of 7.16 eV.", "Some polarisation reaches 1 per μm at 8.16 eV, and at 8.32 eV all of them do, a spread of 0.16 eV. The first polarisation lies at 52° from a and the last along b, 90° apart.", "Up to 14 eV, the mean ε₂, smoothed, has peaks of 1.9 at 10.6 eV and 2.3 at 13.2 eV."]}, "run_times": {"this_property": ["HSE06 single point with band energies (16 atoms, 24 k-points, bands at 4 k-points): 17 s on 16 vCPUs (AMD EPYC).", "r²SCAN single point with independent-particle optics, 2 runs (16 atoms, 72 k-points): 24 s (1 k-point for the optics, 35 empty bands) and 3.1 min (54 empty bands) on 4 vCPUs (AMD EPYC).", "Together these used 19 vCPU-minutes."]}}